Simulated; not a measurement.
{"subject": "2H-MoS₂ with As on 2.08% of the S sites (7.7×10²⁰ cm⁻³)", "series": ["Dopants on 2.08% of the S sites of 2H-MoS₂ (7.7×10²⁰ cm⁻³)", "As on S in 2H-MoS₂"], "host": {"name": "2H-MoS₂", "space_group": "P6_3/mmc", "conventional_vectors_ang": {"a": [3.173, 0.0, 0.0], "b": [-1.587, 2.748, 0.0], "c": [0.0, 0.0, 12.436]}, "about": "Its lattice was relaxed beforehand in our DFT code, with r²SCAN+rVV10. It's the bulk layered crystal, and not a monolayer. Where the cell has several layers, only one holds a dopant.", "conduction_edge_at": "0.53 of the way from Γ to K", "valence_edge_at": "Γ"}, "cell": {"about": "One neutral dopant in a periodic cell with the undoped lattice, so the dopants form an ordered array, all of them substitutional, with no pairs, clusters or compensating defects. It doesn't show whether so much can be dissolved, or how much of it would be active in a real sample. In particular, one neutral dopant can't form a negative DX centre by taking another's electron.", "formula": "Mo24S47As", "nearest_dopants_apart_ang": 11.0, "vectors_ang": [[0.0, 10.992, 0.0], [-9.52, 5.496, 0.0], [0.0, 0.0, 12.436]]}, "structure": {"method": "r²SCAN+rVV10 in VASP 6.6.1 (our patched build), on a k-mesh of 3×3×3, through Γ, with our own optimiser. PBEsol first relaxed 6 starts with no symmetry in a cell of 72 atoms: the dopant on its site, with its neighbours moved out or in, with a bond broken in either of two ways, and shaken. r²SCAN+rVV10 then relaxed the lowest few there, each with the symmetry that it nearly had, and the best once more with no symmetry and a bond stretched. A form with less symmetry is taken only if it's lower by about 0.03 eV. In r²SCAN+rVV10, a dopant whose valence differs from the replaced atom's began with a moment, and unless one is given lost it, or was lower without it. A hybrid's own relaxation, which wasn't run, might trap a carrier that this leaves free.", "site": "S site, beside 3 Mo", "point_group": "3m", "keeps_the_site's_symmetry": true, "dopant's_move_ang": 0.19, "bonds_ang": ["Mo 2.537", "Mo 2.537", "Mo 2.537"], "the_replaced_atom's_bonds_ang": ["Mo 2.405", "Mo 2.405", "Mo 2.405"], "atoms_near_the_dopant_ang": ["As 0.000 0.000 0.000", "Mo 0.000 1.845 1.741", "Mo -1.598 -0.922 1.741", "Mo 1.598 -0.922 1.741", "S -1.590 2.747 0.186", "S 3.174 0.003 0.186", "S 1.590 2.747 0.186", "S -1.584 -2.750 0.186", "S -3.174 0.003 0.186", "S 1.584 -2.750 0.186", "S 0.000 0.000 3.269", "S 0.000 1.831 -2.910", "S -1.586 -0.916 -2.910", "S 1.586 -0.916 -2.910", "Mo 3.183 1.837 1.737", "Mo 0.000 -3.675 1.737", "Mo -3.183 1.837 1.737"]}, "lattice_strain": {"method": "r²SCAN+rVV10 in VASP 6.6.1 (our patched build): the doped cell's stress, less the undoped cell's and corrected for the plane waves' cutoff and the forces left on its atoms, over the host's stiffness. This is the strain that would free the cell, to first order, averaged over the dopant's orientations. It includes the free carriers' own effect. The bands below are at the undoped lattice, and the gap's further change is the undoped host's under this strain, in r²SCAN+rVV10.", "known_error": "Against measured lattices, for 17 dopants in Si, Ge, diamond, GaAs, GaSb and two oxides, the median error in the strain over the dopants' density was 0.25 Å³, or 9%, with every sign right, which passed our check. In those oxides, Nb's in SrTiO₃ was 1% too large, and Sn's in In₂O₃ 37% too small. It has no layered host.", "mean_linear_strain_percent": -0.095, "by_axis_percent": {"across c": 0.239, "along c": -0.764}, "linear_strain_over_the_dopants'_density_ang3": -1.24, "gap's_further_change_eV": -0.045}, "bands": {"method": "Each method is a self-consistent run in VASP 6.6.1 (our patched build) on the structure above, with a Gaussian smearing of 0.08 eV and no spin–orbit coupling. Our own script unfolds its orbitals by projecting them on the host's Bloch states. A doped cell's band edge is where most of the weight of the host's edge state has gone, so the dopant's own states may lie in the gap beyond it. Where the dopant splits degenerate states, an edge or valley is the mean of those that fold onto one k-point of the cell. Changes are from the same cell with no dopant, and an edge's own shift is against the mean potential at the cores of the host's atoms beyond the dopant's neighbours. A share on an atom is that of the weight within all the atoms' spheres. Carriers count as free where over half of their orbital (or 35%, if that gives a whole number of them) lies on the host's few states nearest the edge, or nearly all on its nearest dozen, and the edge itself holds some. Two filled orbitals that share one such state evenly count as one. The plane waves reach 330 eV, with the PAW files As_GW, Mo_sv and S_GW. The undoped host's Fermi surface for that many carriers comes from fine k-meshes of its primitive cell, in the same method, at 0 K, and gives the rigid bands' values. The unfolded band's shift and slope at 2 pairs of k-points then give the values with the dopant, and those with the same carriers in a uniform background in its place. Those points lie away from the array's Bragg planes, on HSE06's surface for the nearest of 0.5, 1, 2 or 3 carriers in the cell. An ordered array also slows an orbital just by mixing in the host's states that it folds nearby, as a random alloy wouldn't. So the slope is divided by that which the same mixture of up to 14 of the nearest would have in the rigid bands. The Fermi level and the edges keep the array's repulsion between those states, except among nearly level ones, whose mean is taken. The optical mass is ne²/ε₀ωp², with ωp unscreened, so a measured plasma edge lies lower by about √ε∞. It has no enhancement by phonons. None of these functionals has the carriers' dynamical screening, which narrows a real doped crystal's gap, and only the hybrid has part of their exchange. The array folds host states near the valence edge onto each other, and the dopant's self-consistent potential mixes them. The scattering potential is the root-mean-square matrix element between those that first become nearly level, about 0.62 eV from the edge and 0.66 Å⁻¹ apart, times the cell's volume. Where a second band is nearly level at the same wavevector, the mean includes the element with it too, which may be zero by symmetry. In the Born approximation the rate of scattering between them goes as its square. It isn't a mobility, and says nothing of scattering between other states. It's left out where the dopant mixes them strongly with further levels.", "known_error": "The masses missed our check against measured plasma energies: for 10 pairs of host and dopant, HSE06's median error was 32%, and the meta-GGAs' 19 to 34%. In HSE06, Mo in In₂O₃ got no mass, and counts as a miss. P in Ge was within 1%, Sn in In₂O₃ about 10% too light, C in GaAs 45% too heavy, and Nb in SrTiO₃ 65% too light. Two labs' masses for Al in ZnO themselves differ by a factor of 1.8. The rise of the absorption edge, or of the Fermi level over the valence edge, missed our check: for 10 donors in oxides and GaN, HSE06's was always above the measured one, by a median of 0.24 eV, or 82%, and the meta-GGAs' by 0.23 to 0.29 eV. It had the right order in 39 of the 41 pairs of one lab's samples that differ by over 0.05 eV. The gap's narrowing by carriers missed our check: for Si in β-Ga₂O₃ and Zn in GaAs, HSE06 gave only about 12% of that inferred from measurements, and the meta-GGAs about 5%. In our tests on F in ZnO and Al in Si, a cutoff of 620 eV with finer grids moved the meta-GGAs' change of gap, Fermi level and mass by at most 1%. For Al in 54 atoms of Si, a finer k-mesh moved HSE06's by 3%, 1% and under 1%. The array's shape matters. For 147 dopants in two shapes of cell, scaled to one concentration, r²SCAN's change of gap differed by a median of 0.012 eV (28% of it), and for one in ten by over 0.04 eV, or more than its own size. Between two shapes of cell, for 120 donors and acceptors in r²SCAN, the dopant's effect on the Fermi level differed by a median of 0.006 eV (2% of its depth), and for one in ten by over 0.04 eV (9%). Its effect on the mass differed by under 4% of the mass for nine in ten. ", "HSE06, a screened hybrid": {"k_mesh": "2×2×2, shifted off Γ", "spin": "It was run without spin.", "outcome": "Each dopant gives 1 free hole to the host's valence band, or 7.7×10²⁰ cm⁻³.", "undoped_gap_eV": 1.489, "gap_change_eV": -0.125, "conduction_edge": {"shift_eV": 0.019, "weight_kept_percent": 98, "on_the_dopant_percent": 0.2}, "valence_edge": {"shift_eV": 0.144, "weight_kept_percent": 96, "on_the_dopant_percent": 2.4}, "next_valleys": [{"band": "conduction", "at": "K", "from_the_edge_when_undoped_eV": 0.001, "change_eV": 0.025}], "free_holes": {"with_the_dopant": {"fermi_level_below_the_valence_edge_eV": 0.403, "fermi_level_below_the_conduction_edge_eV": 1.768, "optical_mass_in_electron_masses": 0.784, "unscreened_plasma_energy_eV": 1.16}, "undoped_in_a_uniform_background": {"gap_change_eV": -0.056, "fermi_level_below_the_valence_edge_eV": 0.426, "optical_mass_in_electron_masses": 0.757, "unscreened_plasma_energy_eV": 1.18}, "undoped_with_rigid_bands": {"fermi_level_below_the_valence_edge_eV": 0.408, "optical_mass_in_electron_masses": 0.785, "optical_mass_by_axis": {"across c": 0.731, "along c": 0.919}, "unscreened_plasma_energy_eV": 1.16, "states_at_the_fermi_level_per_eV_cm3": 3.2e+21}}, "band_at_the_fermi_surface": {"slope_over_the_undoped_band's": 1.0, "at_each_pair_of_k_points": [1.0, 1.01], "with_only_the_seven_nearest_put_down_to_the_array": 0.99, "with_the_array's_own_slowing": 0.94, "weight_kept_percent": 89, "on_the_dopant_percent": 3.9, "mostly_in_its_shell": "p", "on_the_replaced_atom_when_undoped_percent": 0.7}, "scattering_potential_for_holes_eV_ang3": 65.0}, "r²SCAN, a meta-GGA": {"k_mesh": "5×5×5, through Γ", "spin": "It was run without spin.", "outcome": "Each dopant gives 1 free hole to the host's valence band, or 7.7×10²⁰ cm⁻³.", "undoped_gap_eV": 1.03, "gap_change_eV": -0.059, "conduction_edge": {"shift_eV": 0.018, "weight_kept_percent": 97, "on_the_dopant_percent": 0.2}, "valence_edge": {"shift_eV": 0.076, "weight_kept_percent": 96, "on_the_dopant_percent": 2.2}, "next_valleys": [{"band": "conduction", "at": "K", "from_the_edge_when_undoped_eV": 0.064, "change_eV": 0.021}], "free_holes": {"with_the_dopant": {"fermi_level_below_the_valence_edge_eV": 0.361, "fermi_level_below_the_conduction_edge_eV": 1.333, "optical_mass_in_electron_masses": 0.873, "unscreened_plasma_energy_eV": 1.1}, "undoped_in_a_uniform_background": {"gap_change_eV": 0.009, "fermi_level_below_the_valence_edge_eV": 0.38, "optical_mass_in_electron_masses": 0.842, "unscreened_plasma_energy_eV": 1.12}, "undoped_with_rigid_bands": {"fermi_level_below_the_valence_edge_eV": 0.382, "optical_mass_in_electron_masses": 0.839, "optical_mass_by_axis": {"across c": 0.78, "along c": 0.989}, "unscreened_plasma_energy_eV": 1.12, "states_at_the_fermi_level_per_eV_cm3": 3.4e+21}, "rigid_bands'_change_with_spin_orbit_coupling": {"fermi_level's_depth_eV": 0.0, "optical_mass_percent": 0}}, "band_at_the_fermi_surface": {"slope_over_the_undoped_band's": 0.96, "at_each_pair_of_k_points": [0.96, 0.97], "with_only_the_seven_nearest_put_down_to_the_array": 0.95, "with_the_array's_own_slowing": 0.91, "weight_kept_percent": 90, "on_the_dopant_percent": 3.6, "mostly_in_its_shell": "p", "on_the_replaced_atom_when_undoped_percent": 0.7}, "scattering_potential_for_holes_eV_ang3": 47.0}, "TASK, a meta-GGA made for band gaps": {"k_mesh": "5×5×5, through Γ", "spin": "It was run without spin.", "outcome": "Each dopant gives 1 free hole to the host's valence band, or 7.7×10²⁰ cm⁻³.", "undoped_gap_eV": 1.225, "gap_change_eV": -0.074, "conduction_edge": {"shift_eV": 0.012, "weight_kept_percent": 96, "on_the_dopant_percent": 0.1}, "valence_edge": {"shift_eV": 0.085, "weight_kept_percent": 96, "on_the_dopant_percent": 2.1}, "next_valleys": [{"band": "conduction", "at": "K", "from_the_edge_when_undoped_eV": -0.072, "change_eV": 0.03}], "free_holes": {"with_the_dopant": {"fermi_level_below_the_valence_edge_eV": 0.378, "fermi_level_below_the_conduction_edge_eV": 1.53, "optical_mass_in_electron_masses": 0.833, "unscreened_plasma_energy_eV": 1.13}, "undoped_in_a_uniform_background": {"gap_change_eV": 0.007, "fermi_level_below_the_valence_edge_eV": 0.399, "optical_mass_in_electron_masses": 0.806, "unscreened_plasma_energy_eV": 1.15}, "undoped_with_rigid_bands": {"fermi_level_below_the_valence_edge_eV": 0.4, "optical_mass_in_electron_masses": 0.804, "optical_mass_by_axis": {"across c": 0.747, "along c": 0.951}, "unscreened_plasma_energy_eV": 1.15, "states_at_the_fermi_level_per_eV_cm3": 3.2e+21}}, "band_at_the_fermi_surface": {"slope_over_the_undoped_band's": 0.97, "at_each_pair_of_k_points": [0.96, 0.97], "with_only_the_seven_nearest_put_down_to_the_array": 0.95, "with_the_array's_own_slowing": 0.91, "weight_kept_percent": 90, "on_the_dopant_percent": 3.4, "mostly_in_its_shell": "p", "on_the_replaced_atom_when_undoped_percent": 0.7}, "scattering_potential_for_holes_eV_ang3": 46.0, "notes": ["In this method the undoped conduction band has another state 0.07 eV further into the gap than the edge that is followed, and so a narrower gap than is given."]}, "LAK, a meta-GGA made for gaps and bonding": {"k_mesh": "5×5×5, through Γ", "spin": "It was run without spin.", "outcome": "Each dopant gives 1 free hole to the host's valence band, or 7.7×10²⁰ cm⁻³.", "undoped_gap_eV": 1.08, "gap_change_eV": -0.064, "conduction_edge": {"shift_eV": 0.019, "weight_kept_percent": 97, "on_the_dopant_percent": 0.1}, "valence_edge": {"shift_eV": 0.083, "weight_kept_percent": 96, "on_the_dopant_percent": 2.1}, "next_valleys": [{"band": "conduction", "at": "K", "from_the_edge_when_undoped_eV": 0.039, "change_eV": 0.025}], "free_holes": {"with_the_dopant": {"fermi_level_below_the_valence_edge_eV": 0.366, "fermi_level_below_the_conduction_edge_eV": 1.382, "optical_mass_in_electron_masses": 0.864, "unscreened_plasma_energy_eV": 1.11}, "undoped_in_a_uniform_background": {"gap_change_eV": 0.005, "fermi_level_below_the_valence_edge_eV": 0.385, "optical_mass_in_electron_masses": 0.836, "unscreened_plasma_energy_eV": 1.13}, "undoped_with_rigid_bands": {"fermi_level_below_the_valence_edge_eV": 0.386, "optical_mass_in_electron_masses": 0.834, "optical_mass_by_axis": {"across c": 0.78, "along c": 0.969}, "unscreened_plasma_energy_eV": 1.13, "states_at_the_fermi_level_per_eV_cm3": 3.3e+21}}, "band_at_the_fermi_surface": {"slope_over_the_undoped_band's": 0.97, "at_each_pair_of_k_points": [0.96, 0.97], "with_only_the_seven_nearest_put_down_to_the_array": 0.95, "with_the_array's_own_slowing": 0.92, "weight_kept_percent": 90, "on_the_dopant_percent": 3.4, "mostly_in_its_shell": "p", "on_the_replaced_atom_when_undoped_percent": 0.6}, "scattering_potential_for_holes_eV_ang3": 46.0}, "agreement": "The methods agree on the number of free carriers. At the undoped lattice the gap narrows in HSE06, r²SCAN, TASK and LAK. Against the rigid bands', the optical mass changes by no more than 8% in HSE06, r²SCAN, TASK and LAK."}, "run_times": ["PBEsol relaxation of a doped cell in VASP, 6 runs (72 atoms): 508 to 1,504 s each on 8 vCPUs (AMD EPYC, Intel Xeon).", "r²SCAN+rVV10 relaxation of a doped cell in VASP, 2 runs (72 atoms): 2,254 to 2,639 s each on 32 vCPUs (AMD EPYC, Intel Xeon).", "r²SCAN bands of the doped cell in VASP (72 atoms): 2,508 s on 32 vCPUs (Intel Xeon).", "r²SCAN+rVV10 stress of the doped cell in VASP (72 atoms): 1,714 s on 32 vCPUs (Intel Xeon).", "r²SCAN+rVV10 stress of the undoped cell in VASP (72 atoms): 1,546 s on 32 vCPUs (AMD EPYC).", "r²SCAN bands of the undoped cell in VASP (72 atoms): 1,146 s on 32 vCPUs (Intel Xeon).", "r²SCAN bands of the undoped cell with carriers in a uniform background in VASP (72 atoms): 1,047 s on 32 vCPUs (AMD EPYC).", "TASK bands of the doped cell in VASP (72 atoms): 1,232 s on 32 vCPUs (AMD EPYC).", "TASK bands of the undoped cell in VASP (72 atoms): 1,119 s on 32 vCPUs (AMD EPYC).", "TASK bands of the undoped cell with carriers in a uniform background in VASP (72 atoms): 1,542 s on 32 vCPUs (AMD EPYC).", "LAK bands of the doped cell in VASP (72 atoms): 1,706 s on 32 vCPUs (AMD EPYC).", "LAK bands of the undoped cell in VASP (72 atoms): 828 s on 32 vCPUs (AMD EPYC).", "LAK bands of the undoped cell with carriers in a uniform background in VASP (72 atoms): 1,079 s on 32 vCPUs (AMD EPYC).", "HSE06 bands of the doped cell in VASP (72 atoms): 8,426 s on 32 vCPUs (AMD EPYC).", "HSE06 bands of the undoped cell in VASP (72 atoms): 6,983 s on 32 vCPUs (AMD EPYC).", "HSE06 bands of the undoped cell with carriers in a uniform background in VASP (72 atoms): 7,673 s on 32 vCPUs (AMD EPYC)."]}